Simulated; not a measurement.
{"step": "TiCpCl3* + AlCl2* → TiCpCl2* + AlCl3*", "abbreviations": {"Cp": "cyclopentadienyl, C5H5"}, "face": "Al₃Ti(110)", "about": "Part of a network of reactions for the thermal atomic layer deposition of Al3Ti on itself. The slab was cut from the crystal at rev-vdW-DF2's lattice (a = 3.833, c = 8.610 Å), and is 8.1 Å thick, with its lowest 57% of atoms held and Al outermost. In rev-vdW-DF2 it had the lowest surface energy of 23 endings of 9 low-index faces that aren't polar, each in its smallest cell, at chemical potentials midway between those of the film's equilibria with its two neighbouring solids. In rev-vdW-DF2's tests of this slab with Cl, CO and an adatom, a finer k-mesh than the energies' moved an energy of adsorption by up to 0.03 eV (1.9%), a wider cell (where the site was the same) by 0.007 eV (0.5%), and more held layers by 0.07 eV (4.5%), where the percentages are of those energies' mean size.", "method": "Plane-wave PAW DFT in our DFT code. rev-vdW-DF2 made the structures and vibrations, from starts that learned potentials proposed, and r²SCAN+rVV10, optB88-vdW and RPBE are single points on those structures. optB88-vdW is close kin to rev-vdW-DF2, so their agreement shows little, and RPBE has no dispersion, so it binds large fragments too weakly. A star marks what is adsorbed. Each fragment is alone in its cell on a clean face, where a film that grows is crowded and rough. Energies are electronic, with no zero-point energy unless they say so. The slab is Al88Ti24, with its lowest 64 atoms held, in a cell of 1.87 nm² by 27.5 Å, with a dipole correction. Its k-mesh is 2×2 shifted for structures and 2×2 shifted for energies, which are extrapolated from a Gaussian smearing of 0.2 eV. Each energy had a search for lower electronic states. rev-vdW-DF2's also tested for a magnet, and the other methods have spin only where it found one. Wavenumbers are with the slab held still, so by the reduced mass the stretch of a bond to one of its atoms is too low, by up to about half where that atom is much the lighter. Reactants and products are each at their lowest found, and apart, from runs that aren't among those timed here. For a metal complex that any cycle doses, a whole silane, H2, O2, O3 and N2O, that is only among the forms in which it lands from the gas. Atoms count as bonded within 1.22 times the sum of their covalent radii plus 0.1 Å, and hollows of different stacking aren't told apart.", "search": "The learned potential PET-MAD began 18 scans and 40 guesses with the bonds half made, and refined the lowest. DFT tried 1 of the lowest paths, and a lower one may exist. Moves between sites and conformers are taken to be faster than the step. One calculator jumped between all these structures, which is the likely cause of any warning on its trajectory's energy.", "known_errors": ["Against 15 barriers of small molecules on Ru, Rh, Ir and NiAl, derived from measurements (three are those of functionals that match molecular beams, one of them RPBE), the mean absolute error was 0.41 eV (46% of the mean size) in rev-vdW-DF2, 0.50 (55%) in r²SCAN+rVV10, 0.35 (39%) in optB88-vdW and 0.16 (18%) in RPBE. On average rev-vdW-DF2 put the 7 from the gas 0.56 eV (77%) too low, the 5 splittings on the surface 0.29 eV (31%) too low and the 3 recombinations 0.28 eV (22%) too high. In rev-vdW-DF2, 29 differences between them of over 0.2 eV (0.87 on average) were 58% off, and 86% had the right sign. So rev-vdW-DF2 missed our pass mark (0.2 eV and 25%, with differences under 50% off and 85% right in sign). RPBE met it. Trends between faces are barely tested. No measured case had a halogen, a precursor or a large ligand, or was on Mo or a silicide.", "In all 26 whole reactions that were checked against tabulated enthalpies (of metal halides, carbonyls and RuO₄), all four methods put the way from the gaseous precursor to the film too far uphill, by a mean 1.6 to 1.9 eV a molecule (47% to 57% of the mean size). Their spread doesn't show this error, and how it's shared among the steps is unknown.", "A random 162 steps were searched again on PET-MAD alone, about three times as hard and from another seed. In rev-vdW-DF2 its top was over 0.1 eV lower (about 14% of a typical barrier) in 24, and that much higher in 11. Only 10 of the lower ones were converged saddles that lead to the products, and those were at most 0.5 eV lower.", "As a test of the program alone, VASP made r²SCAN+rVV10 single points on the same structures for 1099 steps of smaller fragments without spin. Its barriers differed from our DFT code's by a mean 0.004 eV (0.6% of their mean size), and by at most 0.03."], "outcome": "On the lowest proposed path DFT couldn't converge this step's saddle, so the barrier is only an estimate, which may be too high or too low. The top is no stationary point: DFT relaxed it with its reacting coordinates held where PET-MAD's path was highest, and with springs on any other bond within the adsorbate that was about to part. Its distances from the slab were held too, as a first relaxation slid away from that point or was otherwise unsound. ", "reaction_energy_eV": {"rev-vdW-DF2": -1.07, "r²SCAN+rVV10": -1.11, "optB88-vdW": -0.97, "RPBE": -0.57, "range": "0.54 eV, 58% of their mean size (0.14 eV without RPBE)", "signs": "agree"}, "in_rev-vdW-DF2": {"apart": {"TiCpCl3*": "Cl to 1 Al (×2)", "AlCl2*": "Al to 4 Al and 1 Ti; Cl to 1 Al", "AlCl3*": "Al to 4 Al and 1 Ti; Cl to 1 Al (×2)", "TiCpCl2*": "Ti to 4 Al and 1 Ti; Cl to 1 Al (×2)"}, "at_the_top": {"bonds_to_the_slab_Å": {"Cl12–Al(s)": [2.45], "Cl13–Al(s)": [2.45], "Cl14–Al(s)": [2.44], "Al15–Ti(s)": [2.6], "Al15–Al(s)": [2.77, 2.9, 2.94, 3.05], "Cl16–Al(s)": [2.46]}, "own_bonds_Å": {"Ti1–C2": 2.32, "Ti1–C4": 2.34, "C2–C4": 1.42, "Ti1–C6": 2.33, "C4–C6": 1.41, "Ti1–C8": 2.3, "C6–C8": 1.43, "Ti1–C10": 2.3, "C2–C10": 1.43, "C8–C10": 1.42, "Ti1–Cl12": 2.42, "Ti1–Cl13": 2.38, "Ti1–Cl14": 2.41, "Al15–Cl16": 2.32, "Al15–Cl17": 2.16}, "bader_charge_e": -1.76, "bader_charges_e": {"Ti1": 1.62, "C2": -0.14, "C4": -0.13, "C6": -0.13, "C8": -0.15, "C10": -0.14, "Cl12": -0.78, "Cl13": -0.77, "Cl14": -0.78, "Al15": 0.98, "Cl16": -0.87, "Cl17": -0.82}, "work_function_eV": {"clean": 4.31, "with_it": 4.11}, "d_band_centre_of_the_bonded_atoms_when_clean_eV": 1.23, "moment_of_the_cell_μB": 1.02, "largest_move_of_a_slab_atom_Å": 0.13, "wavenumbers_cm-1": "19i 21 36 38 42 49 59 64 68 72 80 100 116 146 149 169 173 186 203 217 238 259 289 328 334 389 461 591 599 795 805 814 822 827 885 903 1002 1011 1052 1058 1122 1251 1352 1362 1419 1429 3135 3139 3150 3155 3162", "structure_Å": "Ti1 0.00 0.00 3.37; C2 0.25 1.21 5.34; H3 0.62 2.22 5.29; C4 1.03 0.03 5.48; H5 2.12 0.00 5.55; C6 0.17 -1.08 5.43; H7 0.47 -2.13 5.46; C8 -1.16 -0.61 5.26; H9 -2.05 -1.22 5.16; C10 -1.12 0.81 5.21; H11 -1.96 1.48 5.08; Cl12 -0.35 -2.25 2.55; Cl13 2.18 0.33 2.48; Cl14 -0.69 2.08 2.36; Al15 4.87 1.63 1.33; Cl16 4.47 3.63 2.43; Cl17 5.66 0.33 2.87; Al(s) -0.42 -2.49 0.11; Al(s) 2.22 0.79 0.07; Al(s) 0.06 2.48 0.07; Ti(s) 4.64 1.64 -1.26; Al(s) 7.09 2.51 -0.06; Al(s) 4.88 4.25 0.08; Al(s) 4.41 -0.93 -0.05"}}, "notes": ["TiCpCl3* is taken as it lands from the gas, with no full bond from its Ti to the slab. A form with one may be much lower, and may be the one in which it lands on another face.", "Whatever has over nine atoms other than H is in a wider cell than the rest. Each energy is taken against its own cell's clean slab."], "doubts": ["Some of these results are doubtful; see the notes after them."], "notes_on_the_results": {"doubts": ["TiCpCl3* has a moment in r²SCAN+rVV10 that differs from rev-vdW-DF2's by over 2 μB, so that energy may include the slab's own magnetism.", "TiCpCl2* has a moment in r²SCAN+rVV10 that differs from rev-vdW-DF2's by over 2 μB, so that energy may include the slab's own magnetism.", "The top has a moment in r²SCAN+rVV10 that differs from rev-vdW-DF2's by over 2 μB, so that energy may include the slab's own magnetism."]}, "run_times": ["a search for a fragment's poses with the learned potential PET-MAD (126 atoms): 794 s on 16 vCPUs (AMD EPYC).", "a search for a step's saddles with the learned potential PET-MAD (129 atoms): 2,418 s on 16 vCPUs (Intel Xeon).", "rev-vdW-DF2 search for a saddle and its ends in our DFT code, with the learned potential PET-MAD choosing the steps (129 atoms): 5,271 s on 16 vCPUs (Intel Xeon).", "rev-vdW-DF2 relaxation of a slab in our DFT code (112 atoms): 39 s on 16 vCPUs (AMD EPYC).", "rev-vdW-DF2 single point on a slab in our DFT code, with a search for lower electronic states, 3 runs (112 to 129 atoms): 21 to 332 s each on 16 vCPUs (AMD EPYC, Intel Xeon).", "r²SCAN+rVV10 single point on a slab in our DFT code, with a search for lower electronic states, 2 runs (112 to 129 atoms): 121 to 1,602 s each on 16 vCPUs (AMD EPYC, Intel Xeon).", "optB88-vdW single point on a slab in our DFT code, with a search for lower electronic states, 2 runs (112 to 129 atoms): 41 to 277 s each on 16 vCPUs (AMD EPYC).", "RPBE single point on a slab in our DFT code, with a search for lower electronic states, 2 runs (112 to 129 atoms): 27 to 155 s each on 16 vCPUs (AMD EPYC).", "rev-vdW-DF2 relaxation of a held top in our DFT code, with the learned potential PET-MAD choosing the steps (129 atoms): 172 s on 16 vCPUs (AMD EPYC).", "rev-vdW-DF2 force constants of an adsorbate by finite differences in our DFT code, 3 runs (129 atoms): 1,997 to 2,538 s each on 16 vCPUs (Intel Xeon)."]}